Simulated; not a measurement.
{"formula": "BaAuSF", "space_group": "Cmme", "property": "point defect", "of": {"defect": "Ba on Au's site"}, "method": {"name": "r²SCAN supercell at one k-point, searched from several starting structures in PBEsol, relaxed in VASP, given its energies by single points in our DFT code, corrected for its size, and set against HSE06's band edges", "program": "VASP 6.6.1 for the supercells' structures, with our DFT code for their energies, our DFT code for the band edges and the permittivity, our DFT code for the search for higher spins, and pydefect 0.10.1 for the correction", "known_error": "This sort of defect wasn't checked systematically, but donors' levels deeper than 0.1 eV were 0.4 eV from measured ones on average, and anion vacancies' 0.6 eV; formation energies were 0.5 eV off for Schottky and Frenkel pairs, nearly all in halides, and a like calculation of neutral oxygen vacancies was 0.8 eV off. All those tests but the oxygen vacancies' had VASP's energies for the supercells, and not our DFT code's. For those energies the cells weren't relaxed again in our DFT code, which would usually change the energies only slightly."}, "notes": ["Charges from +1 to −1 were calculated, in a supercell of 48 atoms whose images lie 9.9 Å apart. There, at one mean-value k-point, away from Γ, VASP relaxed eleven defect structures with PBEsol, and then, with r²SCAN, the best at each charge that the defect held. A relaxation stops, often at its first step in the second functional, once it is predicted to gain under 4 meV more in the first or 8 meV in the second, and that gain is counted. One that runs out of steps may have up to 50 meV left. The size correction (after Kumagai and Oba) uses a static permittivity of 10.0 to 11.9 by axis.", "Only the nearest neighbours are listed, so longer bonds may be left out.", "The remaining notes are on the crystal's structure and ground state.", "In our tests on compounds of Rh, Ir, Pd, Pt or Au with oxygen or a halogen, the gap in r²SCAN was typically 30 to 50% narrower than HSE06's, which may itself be too wide.", "With spin–orbit coupling a gap in r²SCAN is usually too narrow, so it needn't be nearer the real one than the gap without."], "caution": "Some of these results are doubtful; see the notes after them.", "values": {"host_band_gap_eV": 2.36, "stable_charges": [1, 0], "further_charges_may_be_stable": true, "transition_levels": [{"charges": "+1/0", "above_valence_band_eV": null, "below_conduction_band_eV": null}], "formation_energy_with_fermi_level_at_valence_band_top_eV": {"+1": 1.28, "0": null, "-1": 5.81}, "formation_energy_with_fermi_level_in_mid_gap_eV": 2.46, "growth_for_these_energies": {"favours_the_defect": "most", "chemical_potentials_from_elements_at_0_K_eV": {"Ba": -4.03, "Au": 0.0}, "in_equilibrium_with": ["elemental Au", "solid BaF₂ from the Materials Project", "solid BaS from the Materials Project"]}, "opposite_growth": {"chemical_potentials_from_elements_at_0_K_eV": {"Ba": -5.18, "Au": -0.08}, "in_equilibrium_with": ["solid BaF₂ from the Materials Project", "solid AuS from our own calculations", "solid Au₂S from the Materials Project"], "adds_to_formation_energy_eV": 1.07}, "unpaired_electrons": {"+1": 0, "0": 1}}, "structure": {"cell": {"a": 6.247, "b": 6.217, "c": 9.185}, "sites": [["Ba", "4g", 0, 0.25, 0.3389], ["Au", "4e", 0.25, 0.25, 0], ["S", "4g", 0, 0.25, 0.8078], ["F", "4b", 0.25, 0, 0.5]], "relaxed_in": "r²SCAN", "starting_structure": "a guess, made by putting other elements into another crystal's structure, and relaxing or resizing it with learned potentials"}, "ground_state": {"method": "r²SCAN", "program": "our DFT code", "energy_above_hull_meV_per_atom": 0, "magnetic_order": "none"}, "notes_on_the_results": {"notes": ["Aligned by the mean electrostatic potential, HSE06's valence-band top lies 0.37 eV below r²SCAN's, and its conduction-band bottom 0.08 eV above r²SCAN's, whose gap is 1.91 eV with the supercell's settings. These values leave out spin–orbit coupling, which narrows the ground state's gap by 0.19 eV. Unless it is said below, a deep level stays put while those edges move, so its depth changes by that edge's shift.", "The formation energies and levels are from single points in our DFT code with r²SCAN, at the same k-point, on the structures that VASP relaxed: the perfect cell's and the defect's at charges of +1, 0 and −1, and also as the trapped electron distorts it. The elements' energies are our DFT code's too, as the chemical potentials are. The structures, the spins, the orbitals that decide which states count and the relaxation that follows a capture are VASP's. So are r²SCAN's own gap and band edges above.", "It isn't known whether the defect can turn negative.", "At a charge of +1, it has 4 S at 2.88 to 3.31 Å and 3 Au at 3.14 to 3.24 Å, where Au had 2 S at 2.36 Å and 3 Au at 3.12 Å, and lies 0.6 Å off the site. At a charge of 0 the defect has the localised electron. 36% of its orbital is on one Au, with 26% in all on two S and 8% on another Au nearby. The first Au's 2 bonds to S, of 2.40 Å, lengthen by 0.39 Å. The angle between those two bonds closes from 144° to 133°.", "Where a closed shell's last filled and first empty orbitals lay close in energy and were at least partly localised, our DFT code relaxed it in r²SCAN both without spin and as a triplet. For the charge of −1, where they lay 0.25 eV apart, the triplet was then relaxed in VASP too, and there it lies 0.08 eV lower than the closed shell, and so takes its place. So the spin at −1 is unsure in r²SCAN. No state with opposed spins and no net moment was sought.", "The following capture's numbers are only for information, and aren't settled, since the energy of one of its two charges isn't. At a charge of 0 the defect can capture a hole from the valence-band top, which frees 1.38 eV. The atoms then move, by 7.0 amu^½ Å in mass-weighted distance, and give 0.93 eV to phonons, so the emission peaks at 0.45 eV. Of that relaxation, 0.19 eV is the correction for the cell's size, mostly for the ions' polarisation beyond it. The motion and its forces are only those within the cell. By the forces that set off that motion, the phonons' mean energy is 20 meV, and so the Huang–Rhys factor is 47. That makes the band 0.32 eV wide at half its height in the cold, and 0.53 eV at 300 K. The two states' parabolas cross 0.05 eV up, which is the classical barrier to capture without light. Any error in HSE06's gap passes into these energies.", "At a charge of 0 the electron is loosely trapped. In our tests such ones came out up to 1.1 eV deeper than in HSE06, so that charge's energy and levels aren't settled.", "These numbers aren't settled, and are only for information. With the Fermi level at the valence-band top, the formation energy came out at 2.67 eV at a charge of 0. A localised carrier's energy is from an orbital of the distorted cell without it, and moves with its band edge from r²SCAN to HSE06. Counted from the valence-band top, the runs put the level (+1/0) at 1.38 eV.", "F₂ is taken as no richer than at 1000 K and 1 bar, and all else is at 0 K. The supercell's shape and volume were held, and the strain around this Ba reaches its images, so the formation energies may be too high or too low."]}, "run_times": {"this_property": ["Our DFT code, HSE06 single point with band energies (8 atoms, 75 k-points, bands at 2 k-points): 29 s on 16 vCPUs (AMD EPYC).", "Our DFT code, r²SCAN single point with band energies (8 atoms, 128 k-points, bands at 4 k-points): 15 s on 4 vCPUs (Intel Xeon).", "Our DFT code, r²SCAN DFPT Γ-point phonons, permittivity and Born charges with their ground state (8 atoms, 72 k-points, further k-points of its own for the field's response): 55 s on 16 vCPUs (AMD EPYC).", "pydefect, finite-size charge corrections, 24 runs: 2 to 3 s each on 4 vCPUs, summing to 51 s.", "Our DFT code, r²SCAN relaxation of a supercell's atoms, to compare its spins, 2 runs (48 atoms, 1 k-point): 46 s (2 steps) and 12 min (spin-polarised, 12 steps) on 4 vCPUs (Intel Xeon).", "Our DFT code, r²SCAN single point, 5 runs (48 atoms, 1 k-point): from 19 s to 51 s (spin-polarised) on 4 vCPUs (Intel Xeon), summing to 2.7 min.", "Our DFT code, r²SCAN single point with band energies (8 atoms, 128 k-points, bands at 16 k-points): 11 s on 4 vCPUs (Intel Xeon).", "Its runs, timed or not, include those on the perfect crystal, and any on an element, but not those behind its hull of competing phases."]}}